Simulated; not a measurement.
{"subject": "A step of wet etching: the Si–O bond of Si(OSiH₃)₂(CH₃)–OSiH₃, attacked in water by water, helped by H₃PO₄, with 3 further water molecules", "context": "The cluster is a free molecule that stands for one site of a low-k organosilicate, with no lattice to hold it. The etchant is met in hot phosphoric acid. Clusters and etchants are crossed systematically, so this needn't be a workable etch, and one step's rate isn't a film's etch rate.", "cluster_smiles": "C[Si:1](O[SiH3])(O[SiH3])[O:2][SiH3]", "etchant_smiles": "[OH2:3].OP(O)(O)=O", "numbered_atoms": "1 is the centre, 2 leaves it, and 3 or an atom like it attacks. Protons on N, O, S and halogens are free to move, so the names are of the starting forms.", "total_charge": 0, "method": {"search": "A learned potential (OrbMol-v2), with a correction for the solvent that we fitted to DFT, searched at random for the complexes, intermediates and saddles, with protons passing directly or by way of the other molecules. It kept only paths on which the named etchant breaks the named bond, though a water may bind the centre too, and which leave the cluster's other bonds whole. So an attack by another of the molecules, on another bond or on a capping group may be faster. Most of that search ran on a quicker network that we taught to copy the potential, which then refined the lowest. All structures are closed shells, so no path by way of radicals, or of the solid's own electrons and holes, was searched.", "structures_and_vibrations": "B3LYP-D4 in PySCF, in a C-PCM continuum of water with SMD's radii (but at least 2 Å for metals), then converged the lowest candidates, followed each saddle downhill to both its ends by relaxations in short steps, and gave the vibrations, by differences of its forces. Its basis is def2-SVP on H to F, and def2-TZVP on heavier atoms without the main groups' f functions, with diffuse functions on N, chalcogens and halogens. Every structure, vibration and energy here is from DFT or beyond. ", "energies": "Final energies are single points by PySCF, in the def2-TZVPD basis with density fitting, in SMD's continuum of water at 25 °C, with SMD18's radii for Br and I and at least 2 Å for each metal. Elements past Kr have def2's scalar-relativistic core potentials, and there is no other relativity, no spin–orbit coupling and no counterpoise correction. The second continuum is C-PCM, with 1.2 times the van der Waals radii (1.32 Å for H, and at least 2.4 Å for metals) and no surface tensions. The values in a vacuum are on the same structures. There most ions with two or more negative charges don't bind their last electrons, which only the basis holds in. CCSD(T) is a composite estimate of its basis limit in a vacuum, with ωB97M-V's solvation energy added: Hartree–Fock in quadruple zeta, MP2's correlation extrapolated from triple and quadruple zeta (both by PySCF), and Psi4's DLPNO-CCSD(T) less its local MP2 in triple zeta, with its normal cut-offs, but for a tight one on pairs and looser ones on triples. The bases are jun-cc-pV(n+d)Z for H, B to F and Al to Cl, cc-pwCVnZ for the d block, and aug-cc-pwCVnZ less its highest diffuse shell for the heavier p block, with core potentials from Cu on. The d block's outer cores and the heavier p block's d shells are correlated, and other cores are frozen. On 14 small reactions of ours, the local approximation was 0.014 eV (0.6% of their mean size) from canonical CCSD(T) on average, and at most 0.04 eV (3%), and bound every complex a little too weakly.", "charges_and_bond_orders": "Charges, Wiberg's bond orders (both in intrinsic atomic orbitals) and frontier levels are ωB97M-V's in SMD. Atoms are numbered by their lines in that point's own structure, and angles are in degrees.", "free_energies": "A free energy adds to each method's energy the zero-point and thermal terms of a rigid rotor and harmonic oscillator, with Grimme's free-rotor entropy for soft modes, at 1 mol/L. Each state is the lowest arrangement that was found for it, with no symmetry number or entropy of conformers, so values are for one bond. Changes of conformer and of hydrogen bonds, the moves of protons away from an intermediate's centre or within the reactants' and products' complexes, and a metal's uptake of water are all taken to be fast.", "barriers_and_rates": "The barrier is the largest rise in free energy along the path, from the separate reactants, their complex, or any intermediate that is reached before that rise's top. B3LYP-D4, with estimated thermal terms, judges which minima off the path are so reached. But where such a minimum seemed deep enough to raise the barrier, and its way in lay within about 30 kJ/mol of that top, ωB97M-V at 25 °C settles it for all methods. Every method's barrier is along the path that is lowest by ωB97M-V, which needn't be its own lowest. Rates are Eyring's, with no tunnelling or recrossing. The continuum is that of pure water at 25 °C at every temperature, which is a rough stand-in for a hot or concentrated bath, and its own entropy is counted in the energy. Bringing molecules together costs a gas's entropy here, so a barrier from the separate reactants probably grows too fast with temperature, by roughly 15 kJ/mol in 100 K, and these rates give no reliable activation energy."}, "known_errors": "These calculations missed their check against measurements, in every method. On 31 measured rates of molecules in water, ωB97M-V's barriers are 13 kJ/mol (17%) off on average, which is over a hundredfold in rate. It orders 49 of 53 clearly different pairs of molecules' rates rightly, but its differences are about as far off as the measured ones are large. Against 19 etch rates of Si, Ge and their compounds, each taken as one site's barrier, it's 27 kJ/mol (30%) off, and orders only 16 of 21 clear pairs rightly, so it doesn't predict selectivities. Its 22 activation energies are 30 kJ/mol (51%) too low on average. No molecule tested an oxidation, fluoride's attack on Si, or any bond of Si or Ge but Si–O, and nothing tested HfO₂, ZrO₂, a low-k film or any III–V compound but AlN. For Si–O bonds, ωB97M-V's barriers are 13 kJ/mol (19%) too high on average for four methylsiloxanes with H₃O⁺ and OH⁻, but 30 (30%) too low against six etch rates of silica. Water's own path also runs in such a bath, so a barrier above water's doesn't mean that this etchant slows the step. In our own tests, three new searches in place of the one, with an earlier and less thorough way of following them up, moved 102 barriers by 4 kJ/mol (6%) on average, 13 of them by over 10, and by at most 26. Converging and vibrating the structures again in a triple-zeta basis on every atom moved 21 smaller cases' barriers by 1.2 kJ/mol (1.4%) on average, and by at most 4. The forces leave out the grid's response. Adding it, on a finer grid, moved 34 structures' free energies by 0.3 kJ/mol on average (0.4% of a typical barrier), and by at most 3.", "separate_reactants": {"about": "The zero of every level is the cluster alone at 1 mol/L, and the etchant together with its waters at 1 mol/L, each in the continuum.", "cluster": {"centre": "Si2", "centre's_charge": 1.84, "centre's_neighbours": [{"atoms": "Si2–O7", "group": "O(Si), which leaves", "length_ang": 1.637, "bond_order": 0.72, "charge": -1.01, "hydrogen_bonds_accepted": 0}, {"atoms": "Si2–C1", "group": "CH₃", "length_ang": 1.834, "bond_order": 0.82, "charge": -0.93, "angle_from_the_leaving_atom": 111}, {"atoms": "Si2–O3", "group": "O(Si)", "length_ang": 1.637, "bond_order": 0.72, "charge": -1.01, "hydrogen_bonds_accepted": 0, "angle_from_the_leaving_atom": 108}, {"atoms": "Si2–O5", "group": "O(Si)", "length_ang": 1.637, "bond_order": 0.72, "charge": -1.01, "hydrogen_bonds_accepted": 0, "angle_from_the_leaving_atom": 108}], "highest_filled_eV": -10.901, "lowest_empty_eV": 0.839}, "etchant_with_its_waters": {"molecules": "H₃PO₄ + 4 H₂O", "highest_filled_eV": -11.133}}, "mechanism": "associative: the centre takes a new group, and the bond breaks afterwards", "lowest_path_found": [{"point": "the reactants' complex", "molecules": "Si₄CH₁₂O₃ + H₃PO₄ + 4 H₂O", "free_energy_at_25_C_kJ_per_mol": {"ωB97M-V": 28.3, "PBE0-D3(BJ)": 23.2, "r²SCAN-D4": 22.5, "LC-ωPBE-D3(BJ)": 24.7, "ωB97M-V in C-PCM": 32.6}, "energy_without_thermal_terms_by_ωB97M-V_kJ_per_mol": -39.1, "centre": "Si2", "centre's_charge": 1.83, "centre's_neighbours": [{"atoms": "Si2–O7", "group": "O(Si), which leaves", "length_ang": 1.621, "bond_order": 0.75, "charge": -1.0, "hydrogen_bonds_accepted": 0}, {"atoms": "Si2–C1", "group": "CH₃", "length_ang": 1.836, "bond_order": 0.82, "charge": -0.94, "angle_from_the_leaving_atom": 113}, {"atoms": "Si2–O3", "group": "O(Si)", "length_ang": 1.656, "bond_order": 0.69, "charge": -0.99, "hydrogen_bonds_accepted": 1, "angle_from_the_leaving_atom": 107}, {"atoms": "Si2–O5", "group": "O(Si)", "length_ang": 1.641, "bond_order": 0.72, "charge": -1.0, "hydrogen_bonds_accepted": 1, "angle_from_the_leaving_atom": 108}]}, {"point": "saddle 1", "what": "Between the two ends of its descents, Si2–O16 forms, H31 moves from O14 to O15 and H35 moves from O15 to O7.", "unstable_mode_per_cm": "541i", "that_mode_mostly_changes": ["O15–H35", "O7–H35"], "free_energy_at_25_C_kJ_per_mol": {"ωB97M-V": 103.5, "PBE0-D3(BJ)": 101.7, "r²SCAN-D4": 97.3, "LC-ωPBE-D3(BJ)": 97.0, "ωB97M-V in C-PCM": 112.5}, "energy_without_thermal_terms_by_ωB97M-V_kJ_per_mol": 38.2, "note": "By ωB97M-V, with the thermal terms, it lies under a neighbouring minimum, and so is no barrier from that side.", "centre": "Si2", "centre's_charge": 1.76, "centre's_neighbours": [{"atoms": "Si2–O7", "group": "OH(Si), which leaves", "length_ang": 1.874, "bond_order": 0.42, "charge": -0.9, "hydrogen_bonds_accepted": 0}, {"atoms": "Si2–C1", "group": "CH₃", "length_ang": 1.856, "bond_order": 0.82, "charge": -0.9, "angle_from_the_leaving_atom": 91}, {"atoms": "Si2–O3", "group": "O(Si)", "length_ang": 1.645, "bond_order": 0.71, "charge": -1.0, "hydrogen_bonds_accepted": 0, "angle_from_the_leaving_atom": 89}, {"atoms": "Si2–O5", "group": "O(Si)", "length_ang": 1.675, "bond_order": 0.67, "charge": -0.98, "hydrogen_bonds_accepted": 1, "angle_from_the_leaving_atom": 89}, {"atoms": "Si2–O16", "group": "OH₂", "length_ang": 1.905, "bond_order": 0.41, "charge": -0.71, "hydrogen_bonds_accepted": 0, "angle_from_the_leaving_atom": 176}], "other_changing_bonds": [{"atoms": "O7–H35", "length_ang": 1.189, "bond_order": 0.43}, {"atoms": "O14–H31", "length_ang": 1.548, "bond_order": 0.17}, {"atoms": "O15–H31", "length_ang": 1.022, "bond_order": 0.66}, {"atoms": "O15–H35", "length_ang": 1.228, "bond_order": 0.4}]}, {"point": "intermediate 1", "what": "an adduct", "molecules": "Si₄CH₁₅O₄⁺ + H₂PO₄⁻ + 3 H₂O", "free_energy_at_25_C_kJ_per_mol": {"ωB97M-V": 105.6, "PBE0-D3(BJ)": 106.6, "r²SCAN-D4": 103.8, "LC-ωPBE-D3(BJ)": 101.0, "ωB97M-V in C-PCM": 114.7}, "energy_without_thermal_terms_by_ωB97M-V_kJ_per_mol": 34.6, "centre": "Si2", "centre's_charge": 1.76, "centre's_neighbours": [{"atoms": "Si2–O7", "group": "OH(Si), which leaves", "length_ang": 1.983, "bond_order": 0.34, "charge": -0.85, "hydrogen_bonds_accepted": 0}, {"atoms": "Si2–C1", "group": "CH₃", "length_ang": 1.851, "bond_order": 0.83, "charge": -0.9, "angle_from_the_leaving_atom": 89}, {"atoms": "Si2–O3", "group": "O(Si)", "length_ang": 1.64, "bond_order": 0.72, "charge": -1.0, "hydrogen_bonds_accepted": 0, "angle_from_the_leaving_atom": 86}, {"atoms": "Si2–O5", "group": "O(Si)", "length_ang": 1.666, "bond_order": 0.69, "charge": -0.98, "hydrogen_bonds_accepted": 1, "angle_from_the_leaving_atom": 87}, {"atoms": "Si2–O16", "group": "OH₂", "length_ang": 1.845, "bond_order": 0.46, "charge": -0.71, "hydrogen_bonds_accepted": 0, "angle_from_the_leaving_atom": 177}]}, {"point": "saddle 2", "what": "Between the two ends of its descents, Si2–O7 breaks, H37 moves from O16 to O17 and H39 moves from O17 to O10.", "unstable_mode_per_cm": "89i", "that_mode_mostly_changes": ["Si2–O7"], "free_energy_at_25_C_kJ_per_mol": {"ωB97M-V": 105.6, "PBE0-D3(BJ)": 105.8, "r²SCAN-D4": 104.0, "LC-ωPBE-D3(BJ)": 101.6, "ωB97M-V in C-PCM": 117.5}, "energy_without_thermal_terms_by_ωB97M-V_kJ_per_mol": 36.4, "centre": "Si2", "centre's_charge": 1.78, "centre's_neighbours": [{"atoms": "Si2–O7", "group": "OH(Si), which leaves", "length_ang": 2.266, "bond_order": 0.2, "charge": -0.86, "hydrogen_bonds_accepted": 0}, {"atoms": "Si2–C1", "group": "CH₃", "length_ang": 1.842, "bond_order": 0.85, "charge": -0.9, "angle_from_the_leaving_atom": 84}, {"atoms": "Si2–O3", "group": "O(Si)", "length_ang": 1.627, "bond_order": 0.74, "charge": -0.99, "hydrogen_bonds_accepted": 0, "angle_from_the_leaving_atom": 82}, {"atoms": "Si2–O5", "group": "O(Si)", "length_ang": 1.653, "bond_order": 0.7, "charge": -0.98, "hydrogen_bonds_accepted": 1, "angle_from_the_leaving_atom": 82}, {"atoms": "Si2–O16", "group": "OH₂", "length_ang": 1.774, "bond_order": 0.53, "charge": -0.73, "hydrogen_bonds_accepted": 0, "angle_from_the_leaving_atom": 177}], "other_changing_bonds": [{"atoms": "O16–H37", "length_ang": 1.061, "bond_order": 0.59}, {"atoms": "O17–H37", "length_ang": 1.437, "bond_order": 0.24}]}, {"point": "the products' complex", "molecules": "Si₃CH₁₀O₃ + H₃PO₄ + SiH₄O + 3 H₂O", "free_energy_at_25_C_kJ_per_mol": {"ωB97M-V": 36.1, "PBE0-D3(BJ)": 30.1, "r²SCAN-D4": 30.2, "LC-ωPBE-D3(BJ)": 33.9, "ωB97M-V in C-PCM": 38.1}, "energy_without_thermal_terms_by_ωB97M-V_kJ_per_mol": -29.1, "centre": "Si2", "centre's_charge": 1.83, "centre's_neighbours": [{"atoms": "Si2–O7", "group": "OH(Si), which leaves", "length_ang": 3.575, "bond_order": 0, "charge": -0.9, "hydrogen_bonds_accepted": 1}, {"atoms": "Si2–C1", "group": "CH₃", "length_ang": 1.835, "bond_order": 0.82, "charge": -0.93}, {"atoms": "Si2–O3", "group": "O(Si)", "length_ang": 1.633, "bond_order": 0.73, "charge": -1.0, "hydrogen_bonds_accepted": 0}, {"atoms": "Si2–O5", "group": "O(Si)", "length_ang": 1.653, "bond_order": 0.69, "charge": -1.0, "hydrogen_bonds_accepted": 1}, {"atoms": "Si2–O15", "group": "OH", "length_ang": 1.646, "bond_order": 0.75, "charge": -0.89, "hydrogen_bonds_accepted": 1}], "imaginary_modes_counted_as_real_per_cm": ["95i"]}], "barrier": {"at_25_C_kJ_per_mol": {"ωB97M-V": 105.6, "PBE0-D3(BJ)": 106.6, "r²SCAN-D4": 104.0, "LC-ωPBE-D3(BJ)": 101.6, "ωB97M-V in C-PCM": 117.5}, "range_over_the_methods_kJ_per_mol": 15.9, "that_range_as_percent_of_ωB97M-V's_barrier": 15, "by_ωB97M-V_it_runs": "from the separate reactants to saddle 2", "its_parts_by_ωB97M-V_kJ_per_mol": {"energy_in_a_vacuum": 49.2, "the_continuum": -12.7, "zero_point_energy": 7.1, "thermal_enthalpy": -2.4, "minus_T_times_entropy": 64.6}, "the_same_rise_by_the_structures'_B3LYP-D4_kJ_per_mol": 102.2}, "rates": [{"celsius": 25, "barrier_by_ωB97M-V_kJ_per_mol": 105.6, "log10_of_the_rate_per_second_with_1_mol_per_L_of_etchant": {"ωB97M-V": -5.7, "PBE0-D3(BJ)": -5.9, "r²SCAN-D4": -5.4, "LC-ωPBE-D3(BJ)": -5.0, "ωB97M-V in C-PCM": -7.8}, "log10_of_the_dilute_rate_constant_from_the_separate_reactants_by_ωB97M-V_L_per_mol_s": -5.7}, {"celsius": 80, "barrier_by_ωB97M-V_kJ_per_mol": 117.5, "log10_of_the_rate_per_second_with_1_mol_per_L_of_etchant": {"ωB97M-V": -4.5, "PBE0-D3(BJ)": -4.6, "r²SCAN-D4": -4.3, "LC-ωPBE-D3(BJ)": -3.9, "ωB97M-V in C-PCM": -6.3}}, {"celsius": 160, "barrier_by_ωB97M-V_kJ_per_mol": 134.6, "log10_of_the_rate_per_second_with_1_mol_per_L_of_etchant": {"ωB97M-V": -3.3, "PBE0-D3(BJ)": -3.3, "r²SCAN-D4": -3.1, "LC-ωPBE-D3(BJ)": -2.8, "ωB97M-V in C-PCM": -4.7}}], "another_path": {"mechanism": "direct: no adduct of the new group was found to lie on the path", "points": ["the reactants' complex", {"point": "saddle 3", "what": "Between the two ends of its descents, Si2–O16 forms, Si2–O7 breaks, H31 moves from O14 to O15, H35 moves from O15 to O7, H38 moves from O16 to O17 and H39 moves from O17 to O10.", "unstable_mode_per_cm": "554i", "that_mode_mostly_changes": ["O15–H35", "O7–H35"], "free_energy_at_25_C_kJ_per_mol": {"ωB97M-V": 107.0, "PBE0-D3(BJ)": 104.0, "r²SCAN-D4": 100.0, "LC-ωPBE-D3(BJ)": 99.0, "ωB97M-V in C-PCM": 116.7}, "energy_without_thermal_terms_by_ωB97M-V_kJ_per_mol": 45.4, "centre": "Si2", "centre's_charge": 1.76, "centre's_neighbours": [{"atoms": "Si2–O7", "group": "OH(Si), which leaves", "length_ang": 1.926, "bond_order": 0.4, "charge": -0.9, "hydrogen_bonds_accepted": 0}, {"atoms": "Si2–C1", "group": "CH₃", "length_ang": 1.855, "bond_order": 0.82, "charge": -0.91, "angle_from_the_leaving_atom": 93}, {"atoms": "Si2–O3", "group": "O(Si)", "length_ang": 1.638, "bond_order": 0.73, "charge": -1.0, "hydrogen_bonds_accepted": 0, "angle_from_the_leaving_atom": 89}, {"atoms": "Si2–O5", "group": "O(Si)", "length_ang": 1.671, "bond_order": 0.67, "charge": -0.99, "hydrogen_bonds_accepted": 1, "angle_from_the_leaving_atom": 88}, {"atoms": "Si2–O16", "group": "OH₂", "length_ang": 1.88, "bond_order": 0.43, "charge": -0.72, "hydrogen_bonds_accepted": 0, "angle_from_the_leaving_atom": 174}], "other_changing_bonds": [{"atoms": "O7–H35", "length_ang": 1.185, "bond_order": 0.44}, {"atoms": "O14–H31", "length_ang": 1.529, "bond_order": 0.18}, {"atoms": "O15–H31", "length_ang": 1.024, "bond_order": 0.65}, {"atoms": "O15–H35", "length_ang": 1.235, "bond_order": 0.4}]}, "the products' complex"], "barrier_at_25_C_kJ_per_mol": {"ωB97M-V": 107.0, "PBE0-D3(BJ)": 104.0, "r²SCAN-D4": 100.0, "LC-ωPBE-D3(BJ)": 99.0, "ωB97M-V in C-PCM": 116.7}}, "net_reaction": {"about": "That bond's reaction with the neutral reagent, between separate molecules in the continuum with no explicit water, each at 1 mol/L but for water, which is pure. Against eight measured equilibria, ωB97M-V's net reactions are 28 kJ/mol (109%) too favourable for the four in which HF replaces a borate's OH, and 6 (47%) off on average for the rest.", "smiles": "C[Si](O[SiH3])(O[SiH3])O[SiH3] + O >> C[Si](O)(O[SiH3])O[SiH3] + O[SiH3]", "free_energy_at_25_C_kJ_per_mol": {"ωB97M-V": 5.2, "PBE0-D3(BJ)": 6.6, "r²SCAN-D4": 4.5, "LC-ωPBE-D3(BJ)": 8.6, "CCSD(T)": 7.1, "ωB97M-V in C-PCM": 5.9}, "energy_without_thermal_terms_by_ωB97M-V_kJ_per_mol": 21.3}, "other_saddles_or_held_points": {"about": "These are the structures' own B3LYP-D4 energies, with no thermal terms, above the reactants' complex. None is on the paths above.", "list": [{"between": ["the reactants' complex", "an adduct"], "is_a_saddle": true, "energy_kJ_per_mol": 63.2, "changing_bonds_ang": ["Si–O 2.21"]}, {"between": ["the products' complex", "an adduct"], "is_a_saddle": true, "energy_kJ_per_mol": 86.7, "changing_bonds_ang": ["Si–O 1.93", "Si–O 1.88", "O–H 1.18", "O–H 1.53", "O–H 1.02", "O–H 1.24"]}]}, "starts_in_the_search": 9175, "series": ["Si(OSiH₃)₂R–OSiH₃, in which what changes is the group R on the centre", "Si–OSiH₃, with OSiH₃ or CH₃ on the centre, in which what changes is the number of CH₃ groups on the centre", "Si(OSiH₃)₂(CH₃)–OSiH₃ with each etchant"], "structures_ang": {"the separate cluster": ["C -0.436 2.514 -1.015", "Si -0.142 0.832 -0.345", "O -1.552 0.116 0.077", "Si -2.288 -0.923 1.121", "O 0.814 0.897 0.982", "Si 1.932 0.108 1.898", "O 0.594 -0.116 -1.459", "Si 0.783 -1.652 -2.021", "H 0.515 2.979 -1.320", "H -0.908 3.155 -0.255", "H -1.099 2.469 -1.893", "H -1.984 -0.538 2.520", "H -1.806 -2.304 0.877", "H -3.748 -0.852 0.884", "H 2.375 1.025 2.972", "H 1.325 -1.108 2.493", "H 3.090 -0.284 1.059", "H -0.543 -2.267 -2.273", "H 1.557 -1.586 -3.281", "H 1.519 -2.465 -1.022"], "the reactants' complex": ["C -0.809 -3.091 1.861", "Si -0.529 -1.462 1.061", "O 0.602 -1.576 -0.143", "Si 1.980 -2.464 -0.452", "O -1.885 -0.887 0.338", "Si -2.989 -1.331 -0.821", "O -0.010 -0.335 2.104", "Si -0.238 0.608 3.436", "O -1.891 2.028 0.635", "O 0.622 2.005 -0.507", "P 0.552 1.639 -1.955", "O 1.912 1.757 -2.711", "O -0.005 0.167 -2.148", "O -0.387 2.523 -2.827", "O 3.968 0.880 -1.463", "O 2.763 1.116 0.947", "O -2.716 2.868 -1.814", "H -1.161 -3.832 1.126", "H -1.569 -2.999 2.653", "H 0.119 -3.470 2.319", "H 2.524 -1.969 -1.733", "H 2.954 -2.256 0.644", "H 1.627 -3.898 -0.551", "H -2.325 -2.175 -1.842", "H -3.517 -0.094 -1.433", "H -4.085 -2.092 -0.179", "H 0.471 -0.011 4.581", "H 0.324 1.949 3.170", "H -1.683 0.711 3.745", "H -0.954 2.078 0.333", "H -2.067 1.071 0.651", "H -2.543 2.595 -0.872", "H 2.741 1.379 -2.229", "H 0.240 -0.467 -1.427", "H 4.180 -0.036 -1.703", "H 3.636 0.847 -0.527", "H -1.333 2.680 -2.449", "H 1.931 1.417 0.509", "H 2.512 0.324 1.444", "H -2.960 3.806 -1.772"], "saddle 1": ["C 0.560 1.093 1.660", "Si -0.279 0.829 0.026", "O -1.244 1.984 -0.638", "Si -2.704 2.729 -0.490", "O -0.103 -0.564 -0.887", "Si 0.170 -0.806 -2.510", "O 1.179 1.568 -0.891", "Si 1.212 3.053 -1.661", "O -3.242 -1.306 -0.897", "O 1.284 -2.269 2.637", "P 1.685 -2.755 1.276", "O 2.120 -4.291 1.458", "O 0.390 -2.906 0.342", "O 2.761 -2.002 0.541", "O 3.204 0.320 -0.462", "O -1.787 0.019 0.861", "O -1.302 -1.576 2.854", "H 0.888 2.143 1.716", "H -0.075 0.874 2.527", "H 1.464 0.470 1.724", "H -2.685 3.906 -1.389", "H -3.798 1.815 -0.892", "H -2.920 3.173 0.908", "H -0.489 0.261 -3.296", "H 1.621 -0.823 -2.799", "H -0.417 -2.122 -2.843", "H 0.781 4.129 -0.742", "H 0.366 3.037 -2.873", "H 2.628 3.264 -2.045", "H -4.174 -1.433 -0.659", "H 2.983 -0.588 -0.048", "H -2.893 -2.202 -1.025", "H 2.499 -4.692 0.658", "H 0.112 -2.047 -0.065", "H 2.189 0.976 -0.684", "H 3.744 0.795 0.190", "H -2.372 -0.503 0.234", "H -1.598 -0.588 1.656", "H -1.420 -1.132 3.708", "H -0.340 -1.833 2.819"], "intermediate 1": ["C 0.776 1.232 1.444", "Si -0.359 0.766 0.057", "O -1.451 1.833 -0.541", "Si -2.924 2.514 -0.251", "O -0.186 -0.629 -0.836", "Si -0.161 -0.947 -2.470", "O 0.919 1.599 -1.210", "Si 0.696 3.055 -2.024", "O -3.207 -1.589 -0.217", "O 1.773 -1.996 2.549", "P 1.997 -2.587 1.187", "O 2.522 -4.087 1.440", "O 0.585 -2.872 0.476", "O 2.913 -1.865 0.241", "O 3.151 0.442 -1.053", "O -1.598 -0.053 1.151", "O -0.749 -1.392 3.156", "H 0.964 2.315 1.394", "H 0.368 0.989 2.433", "H 1.745 0.726 1.330", "H -3.999 1.511 -0.432", "H -2.976 3.054 1.129", "H -3.094 3.613 -1.227", "H -1.019 0.025 -3.183", "H 1.221 -0.884 -2.990", "H -0.693 -2.318 -2.635", "H 0.334 4.118 -1.064", "H -0.345 2.897 -3.058", "H 2.003 3.357 -2.652", "H -4.072 -1.762 0.188", "H 3.031 -0.410 -0.541", "H -2.807 -2.466 -0.336", "H 2.809 -4.546 0.632", "H 0.216 -2.067 0.036", "H 1.869 1.164 -1.164", "H 3.783 0.967 -0.538", "H -1.254 -0.570 1.973", "H -2.251 -0.658 0.672", "H -0.738 -0.859 3.966", "H 0.207 -1.621 2.971"], "saddle 2": ["C 0.722 1.152 1.553", "Si -0.431 0.713 0.185", "O -1.347 1.865 -0.510", "Si -2.813 2.613 -0.566", "O -0.150 -0.582 -0.802", "Si 0.073 -0.767 -2.444", "O 1.163 1.640 -1.132", "Si 1.054 3.161 -1.797", "O -3.449 -1.396 -0.224", "O 1.448 -2.141 2.665", "P 1.856 -2.689 1.324", "O 2.391 -4.197 1.486", "O 0.544 -2.929 0.425", "O 2.902 -1.952 0.547", "O 3.384 0.401 -0.650", "O -1.700 -0.077 1.140", "O -1.028 -1.413 3.140", "H 0.293 0.909 2.535", "H 1.674 0.614 1.443", "H 0.940 2.229 1.519", "H -3.862 1.635 -0.940", "H -3.131 3.201 0.757", "H -2.728 3.680 -1.587", "H -0.611 0.316 -3.182", "H 1.512 -0.805 -2.776", "H -0.542 -2.071 -2.785", "H 0.660 4.149 -0.766", "H 0.057 3.152 -2.888", "H 2.389 3.516 -2.337", "H -3.936 -0.785 -0.802", "H 3.846 0.157 -1.466", "H -3.008 -2.015 -0.828", "H 1.886 -4.729 2.125", "H 0.195 -2.097 0.025", "H 2.065 1.200 -0.977", "H 3.167 -0.462 -0.204", "H -1.428 -0.647 1.993", "H -2.396 -0.606 0.615", "H -0.088 -1.731 2.975", "H -1.571 -2.214 3.210"], "the products' complex": ["C -3.503 1.445 -0.012", "Si -1.775 1.363 0.601", "O -1.434 2.502 1.720", "Si -1.435 3.042 3.273", "O -0.712 1.628 -0.636", "Si 0.628 2.572 -0.910", "O 1.035 -0.388 1.950", "Si 1.850 0.470 3.109", "O 3.242 -4.416 -3.281", "O 2.042 -0.546 -0.438", "P 1.859 -1.688 -1.377", "O 1.309 -1.259 -2.784", "O 3.221 -2.394 -1.661", "O 0.922 -2.821 -0.812", "O -1.505 -0.136 1.224", "O -1.105 -0.365 -2.657", "O -1.594 -2.167 -0.585", "H -3.712 2.435 -0.446", "H -4.215 1.266 0.808", "H -3.672 0.683 -0.790", "H -1.119 1.925 4.196", "H -2.770 3.595 3.606", "H -0.410 4.102 3.397", "H 0.203 3.986 -1.047", "H 1.237 2.110 -2.174", "H 1.588 2.458 0.209", "H 1.321 0.034 4.421", "H 3.306 0.195 3.022", "H 1.626 1.929 2.954", "H 3.124 -4.139 -4.204", "H 2.500 -5.018 -3.107", "H 1.440 -0.460 1.030", "H 0.358 -0.873 -2.778", "H 3.206 -3.182 -2.303", "H -0.585 -0.294 1.577", "H -1.673 -1.499 0.142", "H -1.472 -1.059 -2.064", "H -1.025 0.416 -2.071", "H -2.244 -2.862 -0.400", "H -0.059 -2.591 -0.702"], "saddle 3": ["C -1.840 2.138 -0.823", "Si -0.683 0.856 -0.146", "O 0.031 0.951 1.326", "Si 1.029 1.780 2.328", "O -0.358 -0.495 -1.075", "Si -0.032 -0.727 -2.689", "O 0.866 1.695 -0.926", "Si 1.129 3.176 -1.656", "O -3.394 -1.688 -0.923", "O 1.009 -2.101 2.583", "P 1.373 -2.638 1.231", "O 1.767 -4.179 1.461", "O 0.069 -2.783 0.310", "O 2.463 -1.938 0.464", "O 2.849 0.349 -0.596", "O -2.073 -0.081 0.705", "O -1.498 -1.276 2.934", "H -1.797 3.043 -0.194", "H -1.587 2.431 -1.853", "H -2.878 1.779 -0.819", "H 1.123 3.200 1.907", "H 0.473 1.708 3.699", "H 2.382 1.177 2.314", "H -0.689 0.335 -3.484", "H 1.426 -0.709 -2.931", "H -0.582 -2.053 -3.047", "H 0.537 4.255 -0.836", "H 0.533 3.190 -3.011", "H 2.598 3.339 -1.744", "H -4.234 -2.033 -0.581", "H 2.648 -0.549 -0.149", "H -2.856 -2.477 -1.100", "H 2.106 -4.625 0.667", "H -0.160 -1.954 -0.179", "H 1.838 1.041 -0.750", "H 3.483 0.811 -0.024", "H -2.607 -0.698 0.122", "H -1.848 -0.571 1.568", "H -0.566 -1.619 2.835", "H -2.049 -2.060 3.080"]}, "run_times": ["search by a learned potential (OrbMol-v2) plus a model of solvation (40 atoms): 1,320 s on 32 vCPUs (AMD EPYC).", "convergence of saddles, with the descents to their ends, by B3LYP-D4 in C-PCM water, in PySCF, 5 runs (40 atoms): 1,342 to 3,475 s each on 16 vCPUs (AMD EPYC).", "relaxation of the lowest candidates by B3LYP-D4 in C-PCM water, in PySCF, 4 runs (40 atoms): 686 to 1,186 s each on 16 vCPUs (AMD EPYC, Intel Xeon).", "vibrations by B3LYP-D4 in C-PCM water, in PySCF, 12 runs (40 atoms): 1,154 to 1,689 s each on 32 vCPUs (AMD EPYC, Intel Xeon).", "search by a learned potential (OrbMol-v2) plus a model of solvation, 3 runs (17 to 20 atoms): 240 to 636 s each on 16 vCPUs (AMD EPYC, Intel Xeon).", "relaxation of the lowest candidates by B3LYP-D4 in C-PCM water, in PySCF, 3 runs (17 to 20 atoms): 146 to 205 s each on 8 vCPUs (AMD EPYC).", "vibrations by B3LYP-D4 in C-PCM water, in PySCF, 3 runs (17 to 20 atoms): 178 to 343 s each on 16 vCPUs (AMD EPYC).", "search by a learned potential (OrbMol-v2) plus a model of solvation, 2 runs (3 to 6 atoms): 10 to 18 s each on 4 vCPUs (AMD EPYC).", "relaxation of the lowest candidates by B3LYP-D4 in C-PCM water, in PySCF, 2 runs (3 to 6 atoms): 17 s each on 4 vCPUs (AMD EPYC).", "vibrations by B3LYP-D4 in C-PCM water, in PySCF, 2 runs (3 to 6 atoms): 7 to 21 s each on 4 vCPUs (AMD EPYC).", "def2-TZVPD single points in PySCF, in four functionals in SMD water, and in ωB97M-V also in C-PCM and a vacuum, 6 runs (40 atoms): 767 to 1,099 s each on 16 vCPUs (AMD EPYC, Intel Xeon).", "def2-TZVPD single points in PySCF, in four functionals in SMD water, and in ωB97M-V also in C-PCM and a vacuum, 5 runs (3 to 20 atoms): 18 to 464 s each on 4 vCPUs (AMD EPYC, Intel Xeon)."]}